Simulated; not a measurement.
{"formula": "TlCrO4", "space_group": "Pnma", "property": "spin–orbit splittings at the band edges", "method": {"name": "r²SCAN with spin–orbit coupling", "program": "dft", "known_error": "In our tests on 11 semiconductors with no atom heavier than tellurium, r²SCAN's split-off energies were typically 5% under the measured ones (in Carrier and Wei, arXiv:cond-mat/0403409), while its gaps are usually too narrow, and its spin splittings have had only one test against measurement (Sakano et al., arXiv:1205.3005)."}, "notes": ["The bands, and so the gap, were made self-consistent with spin–orbit coupling, with no atom moved.", "The crystal has an inversion, which with time reversal keeps every level twofold, so no band's spins are split.", "Coordinates of k are in the reciprocal axes of the conventional cell.", "The remaining notes are on the crystal's structure and ground state.", "The gap in r²SCAN is typically 20 to 30% too narrow, by our tests."], "values": {"r²SCAN_gap_without_the_coupling_eV": 2.3, "r²SCAN_gap_with_the_coupling_eV": 2.3, "valence_top_at": "Γ", "conduction_bottom_at": "near k = (0, 0.46, 0)", "valence_spin_splitting_meV": 0, "valence_spin_splitting_coefficient_α_eV_Å": 0, "conduction_spin_splitting_meV": 0, "conduction_spin_splitting_coefficient_α_eV_Å": 0}, "structure": {"cell": {"a": 14.868, "b": 5.702, "c": 8.711}, "sites": [["Tl", "4c", 0.1063, 0.25, 0.1796], ["Tl", "4c", 0.3717, 0.25, 0.0466], ["Cr", "4c", 0.0323, 0.25, 0.7791], ["Cr", "4c", 0.2851, 0.25, 0.4804], ["O", "4c", 0.0221, 0.25, 0.9665], ["O", "4c", 0.1343, 0.25, 0.7279], ["O", "4c", 0.1833, 0.25, 0.4034], ["O", "4c", 0.3589, 0.25, 0.3488], ["O", "8d", 0.0183, 0.5128, 0.2962], ["O", "8d", 0.2036, 0.5096, 0.0874]], "relaxed_in": "r²SCAN", "starting_structure": "a calculated one from the Materials Project"}, "ground_state": {"method": "r²SCAN", "program": "dft", "energy_above_hull_meV_per_atom": 0, "magnetic_order": "none"}, "notes_on_the_results": {"notes": ["Without the coupling, neither edge is a threefold level that lies clear of the other bands, so no split-off energy is given."]}, "run_times": {"this_property": ["r²SCAN+SOC single point with band energies (48 atoms, 12 k-points, with a search for the band edges over many further k-points): 39 s on 16 vCPUs (Intel Xeon)."]}}